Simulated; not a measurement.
{"reaction": "[Pt(OH)₄(H₂O)₂] + CH₃N₅ ⇌ [Pt(CH₃N₅)(OH)₄(H₂O)] + H₂O", "what": "Exchange of hydroxide, oxide or water for CH₃N₅, to give Pt(IV) with 1 × 5-aminotetrazolate, at a net charge of 0", "ligand": {"name": "5-aminotetrazolate", "as_a_neutral_molecule": "CH₃N₅", "SMILES_without_its_movable_protons,_and_with_its_donors_numbered": "Nc1[n-:1][n:2][n:3][n:4]1"}, "about": "An equilibrium in water at 25 °C and infinite dilution, of the sort that decides what wet etches, cleans and polishes dissolve and keep in solution. A complex here has one central atom, and is given in its lowest form found, with whatever number of bound waters that has. Ions and ligands are crossed to fill series, so many of these species would really precipitate, polymerise or react further, or form too slowly to be seen, and none of that is considered.", "series": ["Exchange of hydroxide, oxide or water for CH₃N₅, to give M(IV) with 1 × 5-aminotetrazolate, at a net charge of 0", "Exchange of hydroxide, oxide or water for L, with a charge of 0, to give Pt(IV) with 1 × L, at a net charge of 0", "Exchange of hydroxide, oxide or water for CH₃N₅, to give Pt(IV) with n × 5-aminotetrazolate, at a net charge of 0", "Exchange of hydroxide, oxide or water for CH₃N₅, to give Pt(IV) with 1 × 5-aminotetrazolate, at a net charge of q"], "method": {"solvent": "There are two models of the water, both inside a continuum. The fuller one gives each solute 12 explicit outer waters, beyond any that are bound to its centre. The other has no outer waters. The continuum has no hydrogen bonds, and hydrates small or highly charged ions too weakly, so without outer waters a reaction that neutralises charge is often too favourable by many powers of ten.", "structures": "The learned potential OrbMol-v2, with a cheap continuum and corrections from DFT, searched the number of bound waters, the donors, the protons' places, the shape and the conformation. The lowest forms were then relaxed in B3LYP-D4 by PySCF, in C-PCM water with SMD's radii, with def2-SVP on H to F, def2-TZVP on heavier atoms (less the main groups' f functions), and diffuse functions on N, chalcogens and halogens. They were ranked by their free energy in ωB97M-V, the main method, less 8 kJ/mol for each bound water, which is our estimate of its gain from outer waters. The lowest was given outer waters, as were any close second and any likely form with one or two more bound waters, which may last only among outer ones. The lowest of those was then taken, by that method and the potential's vibrations, or by DFT's own where those were in doubt. It's used in every method. The model with no outer waters uses the form from which that cluster was begun, which needn't be its own lowest. Except under its clusters, a species is described below as it is with no outer waters.", "outer_waters": "The learned potential searched about 250 arrangements of the outer waters on that form, and B3LYP-D4 relaxed the whole of the likeliest cluster in which the solute keeps its protons and ligands. Its vibrations are from one-sided differences of DFT's forces, less the potential's estimate of their anharmonic error. A solute X has the chemical potential of X(H₂O)₁₂, less that of (H₂O)₁₂ at a twelfth of the liquid's concentration. One minimum so stands for the liquid's many arrangements. Bound waters may come off as it relaxes, which leaves more than 12 outer ones, and those further ones are subtracted at water's own chemical potential. The solute's conformation isn't searched again among the waters, so it may keep an inner hydrogen bond that they would really open. A free ligand, or an ion with only water's ligands, usually has the mean of two or three independent searches. Any CCSD(T) value with outer waters is ωB97M-V's, plus what CCSD(T) changes in the reaction without them, in which each proton is for this counted as H₃O⁺ less H₂O. There is none if a species has another form among the waters.", "free_energies": "All methods share the terms for nuclear motion: a rigid rotor with B3LYP-D4's unscaled harmonic vibrations, from differences of its forces, with Grimme's free-rotor entropy for modes under about 100 cm⁻¹. Small imaginary wavenumbers, which waters' nearly free turns often give, count as real. The terms include the spin's multiplicity and the symmetry number, which for a complex and its clusters is that of its donors on the nearest ideal polyhedron, halved if it's chiral and its ligand isn't. A linear complex has the whole molecule's, if that is larger. Other forms, conformers and orbital degeneracy aren't counted. Solutes are at 1 mol/L, and water is the pure liquid.", "energies": "Final energies are single points by PySCF, in the def2-TZVPD basis with density fitting, in SMD's continuum of water at 25 °C, with SMD18's radii for Br and I and at least 2 Å for each metal. Elements past Kr have def2's scalar-relativistic core potentials, and there is no other relativity, no spin–orbit coupling and no counterpoise correction. The second continuum is C-PCM, with 1.2 times the van der Waals radii (1.32 Å for H, and at least 2.4 Å for metals) and no surface tensions. The values in a vacuum are on the same structures. There most ions with two or more negative charges don't bind their last electrons, which only the basis holds in. CCSD(T) is a composite estimate of its basis limit in a vacuum, with ωB97M-V's solvation energy added: Hartree–Fock in quadruple zeta, MP2's correlation extrapolated from triple and quadruple zeta (both by PySCF), and Psi4's DLPNO-CCSD(T) less its local MP2 in triple zeta, with its normal cut-offs, but for a tight one on pairs and looser ones on triples. The bases are jun-cc-pV(n+d)Z for H, B to F and Al to Cl, cc-pwCVnZ for the d block, and aug-cc-pwCVnZ less its highest diffuse shell for the heavier p block, with core potentials from Cu on. The d block's outer cores and the heavier p block's d shells are correlated, and other cores are frozen. On 14 small reactions of ours, the local approximation was 0.014 eV (0.6% of their mean size) from canonical CCSD(T) on average, and at most 0.04 eV (3%), and bound every complex a little too weakly.", "water": "With outer waters, a water molecule's chemical potential is the step from (H₂O)₁₂ to (H₂O)₁₃, by the means of about 16 searches of each. Without them, it's that of one molecule in the continuum, at 55.34 mol/L.", "properties": "Charges, spins and Wiberg's bond orders are of ωB97M-V's orbitals in SMD, in intrinsic atomic orbitals that are built on the free atoms' Hartree–Fock orbitals. The frontier levels are that calculation's too, where the lowest empty one is often a diffuse state, and the dipole is about the centre of mass.", "tests": "Of 464 species that were searched again with twice the starts, 13 came out over 14 kJ/mol lower with outer waters, which is 2.5 powers of ten in a constant, and 13 as much higher. The largest fall was 25 kJ/mol. Of 925 searches of outer waters on ions that had several, 1 ended over 25 kJ/mol above their middle one, or the lower of two. Such a stray is left out, but wouldn't be noticed in a complex with a ligand, which nearly always has only one. In 189 reactions with no outer waters, ωB97M-V/def2-QZVPPD was 2.9 kJ/mol from the main method on average (4.2% of their free energies' mean size). In 189 reactions with no outer waters, ωB97M-V by Psi4 was 0.9 kJ/mol from the main method on average (1.3% of their free energies' mean size).", "runs": "The runs below include those on rival forms, whose warnings needn't apply to the forms that are used."}, "results": [{"model": "with 12 outer waters", "equation": "[Pt(OH)₄(H₂O)₂] + CH₃N₅ ⇌ [Pt(CH₃N₅)(OH)₄(H₂O)] + H₂O", "known_error": "We found too few measured constants of this sort to check it. As a rough guide, this is the check of our binding constants. Against 553 binding constants that were measured, or follow from measured constants, ωB97M-V's values with 12 outer waters were 2.5 powers of ten off on average (50% of their mean size), with a mean error of +1.8.", "scatter": "Independent searches of one solute's outer waters scatter by about 6 kJ/mol, which here is a standard deviation of about 1.3 in the value.", "log₁₀ K of exchange": {"ωB97M-V": 7.0, "PBE0-D3(BJ)": 6.9, "r²SCAN-D4": 6.4, "CCSD(T)": 7.5}, "agreement": "The 4 methods agree in sign, and span 1.1, or 16% of ωB97M-V's value. They share the structures and the model of the water, whose errors aren't in that spread."}, {"model": "with no outer waters", "equation": "[Pt(OH)₄(H₂O)₂] + CH₃N₅ ⇌ [Pt(CH₃N₅)(OH)₄(H₂O)] + H₂O", "known_error": "We found too few measured constants of this sort to check it. As a rough guide, this is the check of our binding constants. Against 553 binding constants that were measured, or follow from measured constants, ωB97M-V's values with no outer waters were 9.3 powers of ten off on average (185% of their mean size), with a mean error of +9.3.", "log₁₀ K of exchange": {"ωB97M-V": 8.1, "PBE0-D3(BJ)": 9.2, "r²SCAN-D4": 8.5, "LC-ωPBE-D3(BJ)": 9.6, "CCSD(T)": 8.6}, "agreement": "The 5 methods agree in sign, and span 1.5, or 19% of ωB97M-V's value. They share the structures and the model of the water, whose errors aren't in that spread.", "in_another_continuum": {"ωB97M-V in C-PCM": 9.6}}], "free_energy's_parts_kJ_per_mol": {"ωB97M-V energy in a vacuum": -92.2, "ωB97M-V SMD solvation": 27.5, "B3LYP-D4 nuclear motion, with spin and symmetry": 18.4, "total with no outer waters": -46.3, "ωB97M-V change to the model with outer waters": 6.4, "total with 12 outer waters": -39.9}, "species": [{"species": "[Pt(OH)₄(H₂O)₂]", "spin": "singlet", "spins_tried": ["singlet"], "coordination_number": 6, "shape": "octahedral", "opposite_each_other": ["H₂O and OH", "H₂O and OH", "OH and OH"], "bonds_to_the_centre": [{"donor": "OH", "B3LYP-D4_lengths_Å": [1.96, 1.961, 2.013, 2.013], "ωB97M-V_bond_orders": [0.61, 0.61, 0.46, 0.46]}, {"donor": "H₂O", "B3LYP-D4_lengths_Å": [2.11, 2.11], "ωB97M-V_bond_orders": [0.27, 0.27]}], "ωB97M-V_charges_e": {"Pt": 1.73, "H₂O, on average": 0.2, "OH, on average": -0.53}, "most_positive_proton": {"on": "O", "ωB97M-V_charge_e": 0.446, "B3LYP-D4_bond_length_Å": 0.976}, "ωB97M-V_levels_eV": {"highest filled": -9.927, "lowest empty": 0.267}, "ωB97M-V_dipole_D": 5.08, "ωB97M-V_SMD_solvation_energy_kJ_per_mol": -150.3, "CCSD_T1_diagnostic": 0.0178, "B3LYP-D4_zero_point_energy_kJ_per_mol": 275.7, "symmetry_number": 2, "searched": {"relaxations by the learned potential": 264, "constitutions ranked by DFT": 6, "forms that DFT began to relax": 5}, "its_clusters_with_outer_waters": [{"hydrogen_bonds_given_to_the_outer_waters": 7, "hydrogen_bonds_taken_from_them": 9, "ωB97M-V_charge_on_them_e": -0.14, "B3LYP-D4_bonds_to_the_centre_Å": {"OH": [1.979, 1.993, 2.022, 2.022], "H₂O": [2.074, 2.089]}, "ωB97M-V_chemical_potential_less_that_with_no_outer_waters_kJ_per_mol": -37.2}, {"hydrogen_bonds_given_to_the_outer_waters": 7, "hydrogen_bonds_taken_from_them": 8, "ωB97M-V_charge_on_them_e": -0.11, "B3LYP-D4_bonds_to_the_centre_Å": {"OH": [1.987, 1.99, 2.021, 2.023], "H₂O": [2.07, 2.08]}, "ωB97M-V_chemical_potential_less_that_with_no_outer_waters_kJ_per_mol": -41.6}, {"hydrogen_bonds_given_to_the_outer_waters": 5, "hydrogen_bonds_taken_from_them": 8, "ωB97M-V_charge_on_them_e": -0.11, "B3LYP-D4_bonds_to_the_centre_Å": {"OH": [1.981, 1.986, 2.012, 2.028], "H₂O": [2.068, 2.076]}, "ωB97M-V_chemical_potential_less_that_with_no_outer_waters_kJ_per_mol": -37.9}]}, {"species": "CH₃N₅", "spin": "singlet", "the_ligands'_movable_protons_are_on": {"ring N (like atom 1)": 1}, "most_positive_proton": {"on": "N", "ωB97M-V_charge_e": 0.383, "B3LYP-D4_bond_length_Å": 1.02}, "ωB97M-V_most_negative_donor's_charge_e": -0.41, "ωB97M-V_levels_eV": {"highest filled": -9.229, "lowest empty": 1.287}, "ωB97M-V_dipole_D": 9.15, "ωB97M-V_SMD_solvation_energy_kJ_per_mol": -79.2, "CCSD_T1_diagnostic": 0.0141, "B3LYP-D4_zero_point_energy_kJ_per_mol": 166.1, "symmetry_number": 1, "searched": {"relaxations by the learned potential": 176, "constitutions ranked by DFT": 2, "forms that DFT began to relax": 3}, "its_clusters_with_outer_waters": [{"hydrogen_bonds_given_to_the_outer_waters": 3, "hydrogen_bonds_taken_from_them": 3, "ωB97M-V_charge_on_them_e": -0.08, "ωB97M-V_chemical_potential_less_that_with_no_outer_waters_kJ_per_mol": 7.9}, {"hydrogen_bonds_given_to_the_outer_waters": 2, "hydrogen_bonds_taken_from_them": 4, "ωB97M-V_charge_on_them_e": -0.11, "ωB97M-V_chemical_potential_less_that_with_no_outer_waters_kJ_per_mol": 14.1}, {"hydrogen_bonds_given_to_the_outer_waters": 2, "hydrogen_bonds_taken_from_them": 3, "ωB97M-V_charge_on_them_e": -0.07, "ωB97M-V_chemical_potential_less_that_with_no_outer_waters_kJ_per_mol": 17.1}]}, {"species": "[Pt(CH₃N₅)(OH)₄(H₂O)]", "spin": "singlet", "spins_tried": ["singlet"], "coordination_number": 6, "shape": "octahedral", "opposite_each_other": ["H₂O and OH", "OH and OH", "OH and ring N (like atom 1) of CH₃N₅"], "bonds_to_the_centre": [{"donor": "ring N (like atom 1) of CH₃N₅", "B3LYP-D4_lengths_Å": [2.057], "ωB97M-V_bond_orders": [0.38]}, {"donor": "OH", "B3LYP-D4_lengths_Å": [1.965, 1.985, 2.011, 2.03], "ωB97M-V_bond_orders": [0.61, 0.52, 0.48, 0.44]}, {"donor": "H₂O", "B3LYP-D4_lengths_Å": [2.115], "ωB97M-V_bond_orders": [0.27]}], "ωB97M-V_charges_e": {"Pt": 1.7, "CH₃N₅": 0.25, "OH, on average": -0.54, "H₂O": 0.2}, "the_ligands'_movable_protons_are_on": {"ring N (like atom 1)": 1}, "most_positive_proton": {"on": "O", "ωB97M-V_charge_e": 0.446, "B3LYP-D4_bond_length_Å": 0.975}, "ωB97M-V_levels_eV": {"highest filled": -9.498, "lowest empty": 0.351}, "ωB97M-V_dipole_D": 12.47, "ωB97M-V_SMD_solvation_energy_kJ_per_mol": -171.2, "CCSD_T1_diagnostic": 0.0175, "B3LYP-D4_zero_point_energy_kJ_per_mol": 381.2, "symmetry_number": 1, "searched": {"relaxations by the learned potential": 220, "constitutions ranked by DFT": 16, "forms that DFT began to relax": 9}, "other_forms": [{"form": "[Pt(CH₂N₅)(OH)₃(H₂O)₂]", "spin": "singlet", "shape": "octahedral", "donors": {"ring N (like atom 1) of CH₂N₅": 1, "H₂O": 2, "OH": 3}, "free_energy_above_it_with_no_outer_waters_kJ_per_mol": {"ωB97M-V": 3.7, "PBE0-D3(BJ)": 8.4, "r²SCAN-D4": 9.9, "LC-ωPBE-D3(BJ)": 10.9}}], "B3LYP-D4_harmonic_wavenumbers_cm⁻¹": "68i 30 74 81 143 154 175 186 195 210 220 222 229 244 251 270 286 296 320 338 406 469 519 559 576 587 606 660 687 711 751 774 783 942 1004 1012 1042 1049 1072 1098 1161 1203 1359 1470 1498 1543 1594 1713 3192 3576 3635 3687 3740 3755 3757 3770 3782", "B3LYP-D4_atoms_Å": "Pt 0.000 0.000 0.000; N 2.749 1.431 1.615; C 2.972 0.686 0.544; N 2.048 0.032 -0.189; N 2.681 -0.595 -1.204; N 3.932 -0.376 -1.142; N 4.147 0.416 -0.067; H 3.524 1.834 2.132; H 1.775 1.435 1.969; O -0.217 -0.811 -1.828; O 0.122 0.789 1.867; O -0.098 1.795 -0.792; O -1.973 -0.052 0.208; O 0.113 -1.919 0.880; H -0.728 -2.396 0.745; H -2.342 -0.069 -0.689; H -0.653 1.363 1.970; H -0.171 1.630 -1.747; H 0.672 -1.023 -2.153; H 5.086 0.724 0.188; H 0.204 -1.827 1.847", "forms_compared_with_outer_waters": {"about": "Each is from its own search, and as DFT left it. Their free energies are by ωB97M-V and the learned potential's vibrations, and are unsure by about 10 kJ/mol. ", "forms": [{"form": "[Pt(CH₃N₅)(OH)₄(H₂O)]", "spin": "singlet", "shape": "octahedral", "donors": {"ring N (like atom 1) of CH₃N₅": 1, "OH": 4, "H₂O": 1}, "the_ligands'_movable_protons_are_on": {"ring N (like atom 1)": 1}, "free_energy_kJ_per_mol": 0}, {"form": "[Pt(CH₂N₅)(OH)₃(H₂O)₂]", "spin": "singlet", "shape": "octahedral", "donors": {"ring N (like atom 1) of CH₂N₅": 1, "H₂O": 2, "OH": 3}, "free_energy_kJ_per_mol": 17}]}, "its_clusters_with_outer_waters": [{"hydrogen_bonds_given_to_the_outer_waters": 7, "hydrogen_bonds_taken_from_them": 7, "ωB97M-V_charge_on_them_e": -0.11, "B3LYP-D4_bonds_to_the_centre_Å": {"ring N (like atom 1) of CH₃N₅": [2.041], "OH": [1.988, 2.0, 2.027, 2.033], "H₂O": [2.078]}, "ωB97M-V_chemical_potential_less_that_with_no_outer_waters_kJ_per_mol": -28.4}], "the_first_cluster's_B3LYP-D4_atoms_Å": "Pt 0.000 0.000 0.000; N 2.973 1.644 0.900; C 3.035 0.603 0.082; N 2.007 -0.166 -0.334; N 2.498 -1.105 -1.172; N 3.757 -0.961 -1.291; N 4.124 0.089 -0.527; H 3.831 2.108 1.213; H 2.058 1.798 1.348; O -0.353 -1.377 -1.454; O 0.292 1.303 1.525; O -0.070 1.496 -1.307; O -1.972 0.153 0.295; O 0.165 -1.546 1.378; H -0.395 -2.321 1.095; H -2.368 0.448 -0.550; H -0.138 2.143 1.275; H -0.947 1.443 -1.751; H 0.523 -1.664 -1.765; H 5.126 0.407 -0.442; H -0.123 -1.222 2.296; O -1.650 -0.847 -3.771; H -1.171 -1.069 -2.929; H -0.953 -0.452 -4.345; O 5.539 2.850 1.688; H 5.675 3.799 1.533; H 5.788 2.711 2.616; O -2.672 1.132 -2.274; H -2.432 0.460 -2.966; H -3.186 1.824 -2.715; O -0.403 -0.311 3.577; H -0.242 0.472 2.991; H -1.383 -0.346 3.708; O -3.163 -0.436 3.712; H -3.264 -1.085 2.978; H -3.226 0.433 3.251; O 6.618 1.116 -0.171; H 6.366 1.761 0.532; H 7.259 0.519 0.246; O 0.421 0.285 -5.260; H 0.112 0.984 -5.856; H 0.942 0.756 -4.560; O -1.244 -3.404 0.070; H -0.974 -2.777 -0.657; H -0.778 -4.235 -0.103; O -3.337 -1.908 1.339; H -2.850 -1.153 0.911; H -2.790 -2.675 1.091; O -3.021 1.849 2.104; H -2.334 2.451 2.426; H -2.562 1.287 1.422; O -0.589 3.728 0.153; H 0.181 4.316 0.159; H -0.349 2.999 -0.474; O 1.809 1.461 -3.216; H 2.044 2.385 -3.384; H 1.130 1.492 -2.487"}], "run_times": ["a search by a learned potential (OrbMol-v2, with a cheap continuum), with single points by B3LYP-D4 in C-PCM water in PySCF, 3 runs (3 to 15 atoms): 18 to 106 s each on 8 vCPUs (AMD EPYC).", "relaxation of the likeliest forms by B3LYP-D4 in C-PCM water, in PySCF, 2 runs (15 to 21 atoms): 292 to 803 s each on 8 vCPUs (AMD EPYC, Intel Xeon).", "a search by a learned potential (OrbMol-v2, with a cheap continuum), with single points and forces by B3LYP-D4 in C-PCM water in PySCF (15 atoms): 138 s on 8 vCPUs (AMD EPYC).", "relaxation of the likeliest forms by B3LYP-D4 in C-PCM water, in PySCF, 2 runs (3 to 9 atoms): 17 to 60 s each on 4 vCPUs (AMD EPYC).", "vibrations by B3LYP-D4 in C-PCM water, in PySCF, 2 runs (3 to 9 atoms): 5 to 73 s each on 4 vCPUs (AMD EPYC).", "def2-TZVPD single points in PySCF, in four functionals in SMD water, and in ωB97M-V also in C-PCM and a vacuum, 10 runs (3 to 21 atoms): 11 to 1,158 s each on 4 vCPUs (AMD EPYC, Intel Xeon).", "vibrations by B3LYP-D4 in C-PCM water, in PySCF, 3 runs (15 to 21 atoms): 176 to 630 s each on 16 vCPUs (AMD EPYC).", "a search of outer waters by a learned potential (OrbMol-v2, with a cheap continuum), 8 runs (45 to 57 atoms): 462 to 1,333 s each on 32 vCPUs (AMD EPYC, Intel Xeon).", "relaxation with outer waters by B3LYP-D4 in C-PCM water, in PySCF, 8 runs (45 to 57 atoms): 388 to 1,114 s each on 16 vCPUs (AMD EPYC, Intel Xeon).", "vibrations with outer waters by B3LYP-D4 in C-PCM water, in PySCF, 12 runs (45 to 57 atoms): 1,456 to 4,059 s each on 32 vCPUs (AMD EPYC, Intel Xeon).", "def2-TZVPD single points in PySCF, in three functionals in SMD water, 6 runs (45 to 51 atoms): 566 to 1,348 s each on 16 vCPUs (AMD EPYC).", "a search by a learned potential (OrbMol-v2, with a cheap continuum), with single points and forces by B3LYP-D4 in C-PCM water in PySCF (21 atoms): 358 s on 16 vCPUs (AMD EPYC).", "def2-TZVPD single points in PySCF, in three functionals in SMD water, 2 runs (57 atoms): 1,228 to 1,431 s each on 32 vCPUs (AMD EPYC)."]}